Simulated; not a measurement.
{"formula": "SrSc2F8", "space_group": "C2/m", "property": "point defect", "of": {"defect": "Sc on Sr's site"}, "method": {"name": "r²SCAN supercell at one k-point, searched from several starting structures in PBEsol, relaxed in VASP, given its energies by single points in our DFT code, corrected for its size, and set against HSE06's band edges", "program": "VASP 6.6.1 for the supercells' structures, with our DFT code for their energies, our DFT code for the band edges and the permittivity, and pydefect 0.10.1 for the correction", "known_error": "This sort of defect wasn't checked systematically, but donors' levels deeper than 0.1 eV were 0.4 eV from measured ones on average, and anion vacancies' 0.6 eV; formation energies were 0.5 eV off for Schottky and Frenkel pairs, nearly all in halides, and a like calculation of neutral oxygen vacancies was 0.8 eV off. All those tests but the oxygen vacancies' had VASP's energies for the supercells, and not our DFT code's. The cells weren't relaxed again in our DFT code, which would usually change the energies only slightly. A capture's relaxation and emission peak are more sensitive to that."}, "notes": ["Charges from +1 to −1 were calculated, in a supercell of 66 atoms whose images lie 9.5 Å apart. There, at one mean-value k-point, away from Γ, VASP relaxed 13 defect structures with PBEsol, and then, with r²SCAN, the best at each charge that the defect held. A relaxation stops, often at its first step in the second functional, once it is predicted to gain under 4 meV more in the first or 8 meV in the second, and that gain is counted. One that runs out of steps may have up to 50 meV left. The size correction (after Kumagai and Oba) uses a static permittivity of 10.9 to 13.7 by axis.", "Where Sc has a partly filled d or f shell, its levels are less sure, since r²SCAN misplaces such a shell.", "Each charge's spin was chosen at a k-point that splits degenerate levels, and in PBEsol unless another came close there, so a higher one may be the true one. Only the nearest neighbours are listed, so longer bonds may be left out. HSE06 often makes so wide a gap too narrow, by a few tenths of an eV or, in the widest, by over 2 eV, so levels may lie further from one edge or both than is given, and one just inside the true gap may be missed. The edges' error also passes into the formation energies of charged states, and of those with a shallow or localised carrier.", "The remaining notes are on the crystal's structure and ground state.", "The gap of a halide in r²SCAN is typically 25 to 35% too narrow, by our tests."], "caution": "Some of these results are doubtful; see the notes after them.", "structure": {"cell": {"a": 6.547, "b": 9.784, "c": 4.026, "beta": 100.07}, "sites": [["Sr", "2a", 0, 0, 0], ["Sc", "4h", 0, 0.3237, 0.5], ["F", "4g", 0, 0.2593, 0], ["F", "4i", 0.3928, 0, 0.2216], ["F", "8j", 0.1894, 0.1388, 0.5674]], "relaxed_in": "r²SCAN", "starting_structure": "a calculated one from the Alexandria database"}, "values": {"host_band_gap_eV": 8.1, "stable_charges": [1, 0], "further_charges_may_be_stable": true, "transition_levels": [{"charges": "+1/0", "above_valence_band_eV": 6.79, "below_conduction_band_eV": 1.31}], "formation_energy_with_fermi_level_at_valence_band_top_eV": {"+1": -5.26, "0": 1.53}, "formation_energy_with_fermi_level_in_mid_gap_eV": -1.21, "growth_for_these_energies": {"favours_the_defect": "most", "chemical_potentials_from_elements_at_0_K_eV": {"Sc": 0.0, "Sr": -1.51}, "in_equilibrium_with": ["the phases into which the crystal would decompose, in its place", "elemental Sc", "solid ScF₃ from the Materials Project", "solid Sr₂ScF₇ from the Materials Project"]}, "opposite_growth": {"chemical_potentials_from_elements_at_0_K_eV": {"Sc": -13.75, "Sr": -10.68}, "in_equilibrium_with": ["the phases into which the crystal would decompose, in its place", "F₂ gas at 1000 K and 1 bar", "solid ScF₃ from the Materials Project", "solid Sr₂ScF₇ from the Materials Project"], "adds_to_formation_energy_eV": 4.58}, "unpaired_electrons": {"+1": 0, "0": 1}, "capture_of_a_carrier": {"charge_before": 0, "captures": "hole", "zero_phonon_line_eV": 6.79, "relaxation_energy_eV": null, "mean_phonon_energy_meV": null, "huang_rhys_factor": null, "classical_barrier_to_nonradiative_capture_eV": null, "emission_peak_if_radiative_eV": null, "emission_width_at_300_K_eV": null}}, "ground_state": {"method": "r²SCAN", "program": "our DFT code", "energy_above_hull_meV_per_atom": 13, "magnetic_order": "none"}, "notes_on_the_results": {"notes": ["Aligned by the mean electrostatic potential, HSE06's valence-band top lies 1.06 eV below r²SCAN's, and its conduction-band bottom 0.77 eV above r²SCAN's, whose gap is 6.28 eV with the supercell's settings. Unless it is said below, a deep level stays put while those edges move, so its depth changes by that edge's shift.", "The formation energies and levels are from single points in our DFT code with r²SCAN, at the same k-point, on the structures that VASP relaxed: the perfect cell's and the defect's at charges of +1, 0 and −1. The elements' energies are our DFT code's too, as the chemical potentials are. The structures, the spins, the orbitals that decide which states count and the relaxation that follows a capture are VASP's. So are r²SCAN's own gap and band edges above, and the energy by which the perfect crystal traps a carrier, which therefore compares only roughly with the energies here.", "It isn't clear whether one of its orbitals shifts with a band edge from r²SCAN to HSE06, which leaves its acceptor level (between 7.50 and 8.10 eV above the valence-band top) unsettled.", "At a charge of +1, it has 8 F at 2.04 to 2.32 Å, where Sr had 12 F at 2.54 to 2.76 Å (of which 4 F are now 3.35 to 3.52 Å away), and lies 0.7 Å off the site, and 2 F atoms have moved 0.6 to 0.7 Å towards the defect's site. At a charge of 0, with one unpaired electron and 74% of the atoms' spin on one Sc, it has 8 F at 2.20 to 2.40 Å, where Sr had 12 F at 2.54 to 2.76 Å (of which 4 F are now 3.34 to 3.46 Å away), and lies 0.6 Å off the site. At a charge of −1, with two unpaired electrons and 40% of the atoms' spin on one Sc, it has 8 F at 2.23 to 2.40 Å, where Sr had 12 F at 2.54 to 2.76 Å (of which 4 F are now 3.31 to 3.44 Å away), and lies 0.6 Å off the site.", "These energies put the crystal 13 meV per atom above its competing phases of other formulas, which is within the functional's error, so it is taken as level with them, which narrows the chemical potentials' range or fixes them.", "At a charge of 0 the defect can capture a hole from the valence-band top, which frees 6.79 eV. The energy that the atoms then give to phonons is too sensitive to the small forces that were left on the initial structure, so it isn't given, and nor is what follows from it. Any error in HSE06's gap passes into these energies. The hole is taken from its band's edge, though by this method it first traps itself in this crystal, by 1.87 eV, which would lower the zero-phonon line by as much.", "The energy at a charge of −1 turns on whether one of its orbitals shifts with a band edge from r²SCAN to HSE06, so neither that nor its levels are settled. Whether a charge more negative than 0 is stable isn't known, since that turns on an energy that this method can't give.", "These numbers aren't settled, and are only for information. With the Fermi level at the valence-band top, the formation energy came out at 9.03 eV at a charge of −1. Counted from the valence-band top, the runs put the level (0/−1) at 7.50 eV.", "F₂ is taken as no richer than at 1000 K and 1 bar, and all else is at 0 K. With the Fermi level less than 5.26 eV above the valence-band top its energy is below zero, so it would form until it had pushed the Fermi level back."]}, "run_times": {"this_property": ["Our DFT code, r²SCAN single point (11 atoms, 80 k-points): 13 s on 4 vCPUs (Intel Xeon).", "Our DFT code, HSE06 single point with band energies (11 atoms, 45 k-points, bands at 3 k-points): 24 s on 16 vCPUs (AMD EPYC).", "Our DFT code, r²SCAN single point with band energies (11 atoms, 175 k-points, bands at 4 k-points): 20 s on 4 vCPUs (Intel Xeon).", "Our DFT code, r²SCAN DFPT Γ-point phonons, permittivity and Born charges with their ground state (11 atoms, 80 k-points, further k-points of its own for the field's response): 18 s on 16 vCPUs (AMD EPYC).", "pydefect, finite-size charge corrections, 14 runs: 2 to 3 s each on 4 vCPUs, summing to 31 s.", "Our DFT code, r²SCAN single point, 4 runs (66 atoms, 1 k-point): from 17 s (charged cell) to 66 s (spin-polarised, charged cell) on 4 vCPUs (Intel Xeon), summing to 2.7 min.", "Its runs, timed or not, include those on the perfect crystal, and any on an element, but not those behind its hull of competing phases."]}}